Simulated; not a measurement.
{"formula": "Y", "space_group": "R-3m", "property": "magnetic ground state among collinear orders", "method": {"name": "r²SCAN", "program": "dft", "known_error": "On metals with no moment on V to Ni or in an f shell in our tests, it told rightly whether a magnet has a net moment or is an antiferromagnet in 4 of 7, gave moments to 7 of 18 that have no magnetic order, and made weak magnets' moments several times too large. Its competing phases and elements may have used any of our builds. Put on one zero, their energies agreed within 0.13 meV per atom in nine of ten, but about one magnetic run in fifty ended in another state."}, "notes": ["The moments are spins alone, and a site's is that within a sphere whose radius is about 0.4 of its atom's shortest bond.", "A label such as Y1 counts that element's sites, in the structure's order.", "r²SCAN can give a metal moments that are too large, or that the real one lacks, and can choose the wrong order."], "caution": "Some of these results are doubtful; see the notes after them.", "values": {"magnetic_order": "antiferromagnetic", "kind_of_order_is_decided_in_this_method": true, "net_moment_μB_per_formula_unit": 0.0, "site_moments_μB": {"Y1": [0.31, -0.31], "Y2": [0.04, -0.04]}, "list_of_orders": [{"order": "the ground state's order", "energy_meV_per_magnetic_atom": -11.1}, {"order": "parallel spins", "energy_meV_per_magnetic_atom": 0}, {"order": "spins opposed in 1/3 of the Y1–Y1 pairs at 3.63 Å (0.4 μB on only 3/4 of the Y)", "energy_meV_per_magnetic_atom": 3.3}]}, "structure": {"cell": {"a": 3.622, "c": 35.426}, "sites": [["Y", "6c", 0, 0, 0.1252], ["Y", "6c", 0, 0, 0.2912]], "relaxed_in": "r²SCAN", "starting_structure": "a calculated one from the Alexandria database"}, "ground_state": {"method": "r²SCAN", "program": "dft", "energy_above_hull_meV_per_atom": 17}, "notes_on_the_results": {"notes": ["By their coarse meshes of k-points, the list's energies can be several meV off.", "Another structure of this formula, a measured one (COD 9010984) in space group P6_3/mmc, lies 17 meV per atom below the crystal.", "Spins are parallel out to 8.09 Å, and opposed in 1/4 of the Y1–Y1 pairs at 8.87 Å and in 1/4 at 9.58 Å. The spins form (001) layers 2.9 to 8.9 Å apart, two up and two down.", "This is the lowest state found from seven collinear starts. The list's distances and energies, per magnetic atom, are from rougher runs with fewer k-points, on the structure relaxed from parallel spins. With the two compared states relaxed and with the full k-points, this state lies 12.2 meV per magnetic atom below parallel spins. The list leaves out further states, from +46 up. The atoms that count as magnetic here are half of the Y."]}}